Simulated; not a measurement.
{"formula": "Cu2HfTe2S", "space_group": "C2/m", "property": "point defect", "of": {"defect": "Cu vacancy", "site": ["Cu", "4i", 0.2872, 0, 0.5806]}, "method": {"name": "r²SCAN supercell at one k-point, searched from several starting structures in PBEsol, corrected for its size, and set against HSE06's band edges", "program": "VASP 6.6.1, with our DFT code for the band edges and the permittivity, and pydefect 0.10.1 for the correction", "known_error": "This sort of defect wasn't checked systematically, but donors' levels deeper than 0.1 eV were 0.4 eV from measured ones on average, and anion vacancies' 0.6 eV; formation energies were 0.5 eV off for Schottky and Frenkel pairs, nearly all in halides, and a like calculation of neutral oxygen vacancies was 0.8 eV off; those tests had no host whose gap r²SCAN closes."}, "notes": ["Charges from +1 to −1 were calculated, in a supercell of 48 atoms whose images lie 10.8 Å apart. There, at one mean-value k-point, away from Γ, VASP relaxed eight defect structures with PBEsol, and then, with r²SCAN, the best at each charge that the defect held. A relaxation stops, often at its first step in the second functional, once it is predicted to gain under 4 meV more in the first or 8 meV in the second, and that gain is counted. One that runs out of steps may have up to 50 meV left. The size correction (after Kumagai and Oba) uses a static permittivity of 10 to 26 by axis, from our DFT code's perturbation theory with r²SCAN. That functional gives this crystal a direct gap of only 0.38 eV, so the permittivity is a rough one, from a coarse k-mesh that avoids the points of high symmetry. Of two sites it is on the one that is lowest at a charge of −1, by 0.55 eV in PBEsol. Its other charges were started only there, and on another site its levels may differ.", "The remaining notes are on the crystal's structure and ground state.", "r²SCAN puts Cu's and Ag's filled d levels too high, so such a compound's gap is typically 0.6 to 1.1 eV too narrow, and can close."], "caution": "Some of these results are doubtful; see the notes after them.", "structure": {"cell": {"a": 20.422, "b": 3.977, "c": 7.238, "beta": 103.85}, "sites": [["Cu", "4i", 0.0536, 0, 0.1445], ["Cu", "4i", 0.2872, 0, 0.5806], ["Hf", "4i", 0.3565, 0, 0.9692], ["Te", "4i", 0.0689, 0, 0.7899], ["Te", "4i", 0.2511, 0, 0.2164], ["S", "4i", 0.403, 0, 0.6972]], "relaxed_in": "r²SCAN", "starting_structure": "a calculated one from the Open Quantum Materials Database"}, "values": {"host_band_gap_eV": 0.4, "stable_charges": [0, -1], "transition_levels": [{"charges": "0/-1", "above_valence_band_eV": 0.02, "below_conduction_band_eV": 0.38, "kind": "shallow acceptor"}], "formation_energy_with_fermi_level_at_valence_band_top_eV": {"0": 0.23, "-1": 0.25}, "formation_energy_with_fermi_level_in_mid_gap_eV": 0.05, "growth_for_these_energies": {"favours_the_defect": "most", "chemical_potentials_from_elements_at_0_K_eV": {"Cu": 0.0}, "in_equilibrium_with": ["the phases into which the crystal would decompose, in its place", "elemental Cu"]}}, "ground_state": {"method": "r²SCAN", "program": "our DFT code", "energy_above_hull_meV_per_atom": 53, "magnetic_order": "none"}, "notes_on_the_results": {"notes": ["Aligned by the mean electrostatic potential, HSE06's valence-band top lies 0.30 eV below r²SCAN's, and its conduction-band bottom 0.04 eV above r²SCAN's, whose gap is 0.06 eV with the supercell's settings. Spin–orbit coupling is left out, and may narrow that gap by up to a few tenths of an eV. Unless it is said below, a deep level stays put while those edges move, so its depth changes by that edge's shift.", "The level (0/−1) is shallow: no deeper state of its hole was found by a search that began in PBEsol, and a hydrogen-like model with a calculated band mass of 0.27 free-electron masses binds it by roughly 0.018 eV.", "At a charge of −1, its nearest S (at first 2.31 Å away) moves by under 0.05 Å on average, its 3 nearest Te (at first 2.56 to 2.70 Å away) move about 0.05 Å inwards, and its 2 nearest Cu (at first 2.60 Å away) move about 0.05 Å outwards.", "These energies put the crystal 53 meV per atom above its competing phases of other formulas, so it is taken as level with them, which narrows the chemical potentials' range or fixes them.", "With the Fermi level less than 0.15 eV below the conduction-band bottom its energy is below zero, so it would form until it had pushed the Fermi level back. No growth is in equilibrium with so unstable a crystal. Its own atoms' chemical potentials are on average 0.05 eV higher than those that are used, and one element's may be many times that, which would shift the formation energies, but not the levels.", "With so narrow a gap in r²SCAN the bands are far from parabolic, so the band mass is rough, and so is a shallow level's depth."]}, "run_times": {"this_property": ["Our DFT code, r²SCAN single point, 2 runs (12 atoms): 11 s (36 k-points) and 32 s (150 k-points) on 4 vCPUs (Intel Xeon).", "Our DFT code, r²SCAN single point with band energies, 2 runs (12 atoms, 96 k-points): 9 s (bands at 31 k-points) and 17 s (bands at 138 k-points) on 16 vCPUs (Intel Xeon).", "Our DFT code, r²SCAN single point with band energies, 4 runs (12 atoms): from 24 s (96 k-points, bands at 13 k-points) to 30 s (96 k-points, bands at 26 k-points) on 4 vCPUs (Intel Xeon), summing to 1.8 min.", "Our DFT code, HSE06 single point with band energies, 3 runs (12 atoms, 80 k-points): from 5.5 min (bands at 2 k-points) to 8.9 min (bands at 10 k-points) on 16 vCPUs (Intel Xeon), summing to 21 min.", "Our DFT code, HSE06 single point (12 atoms, 80 k-points): 3.6 min on 16 vCPUs (Intel Xeon).", "Our DFT code, r²SCAN DFPT permittivity and Born charges with their ground state (12 atoms, 36 k-points): 6.4 min on 16 vCPUs (Intel Xeon).", "Our DFT code, r²SCAN DFPT Γ-point phonons with their ground state (12 atoms, 36 k-points): 25 min on 16 vCPUs (Intel Xeon).", "pydefect, finite-size charge corrections, 8 runs: 3 s each on 4 vCPUs (AMD EPYC), summing to 24 s.", "Its runs, timed or not, include those on the perfect crystal, and any on an element, but not those behind its hull of competing phases."]}}